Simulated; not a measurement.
{"material": "amorphous SiO₂/largely crystalline HfO₂ with an oxide layer of Th, at 3.6×10¹⁴ cations/cm²", "family": "thinner and thicker dipole layers between amorphous silica and largely crystalline hafnia", "design": {"dopant": "Th", "codopant": null, "share": 50, "cations": 4}, "added_cations_1e14_per_cm2": {"Th": 3.63}, "method": "Learned potentials made this structure. NEP89 quenched the two films, and PET-MAD relaxed them, and then, with every mass set to 25 u, melted the middle of the stack at 5000 K, held it at 3200 K for 4.5 ps, cooled it to 1400 K in 9 ps and then to 100 K, and relaxed it. r²SCAN at 500 eV (PAW, Γ point, dipole correction) then relaxed it for up to 12 steps, towards 0.12 eV/Å. Atoms tagged 0 stayed where the potentials put them, and those tagged 2 moved as one body. The undoped stacks' and crystalline oxides' values were calculated beforehand in the DFT code, with the same PAW files. A threshold shift is the vacuum step of a blank, which is the same stack with a layer of HfO₂, less this stack's. The blank's layer has as many cations as this one. What HSE06 adds to the blank is taken from a blank with eight. No cell was tested for whether bonds still join the silica to the hafnia.", "check_against_measurements": "At this dose the method failed its check. With La, Al and Y, mean shifts from the blank were 0.165 V off, where predicting no shift gives 0.166, though the three came out in the measured order. From the stack with no layer, which wasn't the check's zero, they were 0.05 V off. The measured values were interpolated or scaled from other doses, and the other elements and quantities are unchecked at this one. No measured shift was compared for Th.", "limits": "There is no silicon channel, gate metal or fixed charge, and the layer was put at the interface by hand. The potentials have no explicit long-range electrostatics. PET-MAD's energies favour large dipoles more than r²SCAN's do, so it probably exaggerates differences between layers. The slab's free faces can set its gap. The melt's height is fixed by an assumed volume for each oxide, which the added thickness mostly repeats.", "note": "This is one small glass. Its step scatters from glass to glass by 0.6 to 1.2 V, depending on the layer, so only the mean of many is a prediction. A state's shares are as the DFT code divides it among the atoms, and another division would give other shares.", "zero_of_the_shifts": "The blank only adds HfO₂ to HfO₂, which should shift nothing, yet its vacuum step lies 0.21 ± 0.05 V from that of the stack with no layer, for an unknown cause. So the zero of these shifts is unsure by about that much, and those from the blank were mostly more negative than the measured ones.", "threshold_shift_of_all_cells_V": {"mean": -0.391, "standard_error": 0.071, "cells": 128, "mean_from_the_stack_with_no_layer": -0.178}, "r2SCAN": {"vacuum_step_hafnia_less_silica_eV": -1.114, "slab_gap_eV": 4.148, "highest_filled_state_shares": {"O": 0.94, "Si": 0.01, "Hf": 0.04, "Th": 0.02}, "lowest_empty_state_shares": {"O": 0.39, "Si": 0.0, "Hf": 0.56, "Th": 0.06}, "threshold_shift_V": -0.058, "largest_force_left_eV_per_angstrom": 0.088, "dopants": {"Th": {"effective_coordination_number": 5.79, "oxygen_bond_angstrom": 2.363, "share_of_its_oxygens_on_Si": 0.2, "share_of_its_oxygens_on_Hf": 0.8}}, "Si_O_Si_bridges": 44, "oxygens_on_one_Si": 8, "O_O_bonds": 0}, "structure_from_the_learned_potentials": {"cell_angstrom": [10.5, 10.5, 28.0], "elements": "O Si O Si O O O Si O O Si Si O O Si Si O Si O Si O O O O O O Si O O Si Si O Si O O O O O O O O O Si O Si Si Si Si O O O O O O O O Si Si O O O O Si Si O O Si O O O O Si O O Hf O Hf O O O O O O O Hf Hf O Hf O O O O O O O O O O O Hf O Hf O O O Hf Hf O Hf O Hf O O O O Hf O O O O O Hf Hf Hf O Hf O Hf O O O O O Hf Hf O Hf Hf Hf O Hf O Hf O Th Th O O Th O O O O O O Th", "tags": "100110101110011100010110001110011100100000011001011110001000101100111110121121111111111222122111222222212111222122212121222111112221211222211122111111111111", "positions_angstrom": [[6.177, 1.252, 12.281], [8.084, 5.656, 6.615], [2.458, 1.23, 7.812], [2.471, 1.75, 10.948], [4.064, 6.102, 9.917], [4.621, 7.228, 5.52], [2.377, 3.02, 9.913], [8.967, 0.831, 7.2], [5.977, 5.674, 11.582], [5.735, 7.974, 10.318], [6.113, 4.449, 12.614], [7.81, 8.662, 6.817], [7.625, 8.585, 8.45], [8.434, 6.928, 10.635], [2.359, 7.11, 12.284], [6.558, 9.122, 9.578], [8.011, 5.58, 8.244], [2.859, 3.557, 5.782], [8.404, 7.239, 6.288], [8.698, 7.003, 12.257], [5.014, 1.647, 7.258], [9.549, 8.304, 12.682], [2.242, 2.08, 12.507], [6.356, 9.006, 6.185], [0.539, 3.223, 7.98], [4.599, 8.04, 7.984], [5.316, 2.028, 11.182], [9.219, 4.456, 10.37], [7.407, 6.921, 13.197], [5.016, 5.669, 5.934], [3.93, 6.607, 8.41], [7.212, 9.825, 10.902], [1.237, 7.388, 9.262], [0.554, 4.619, 14.978], [9.648, 1.973, 6.251], [4.716, 5.544, 7.512], [1.477, 0.704, 10.268], [10.43, 6.488, 8.968], [6.643, 5.344, 5.85], [5.637, 10.237, 8.774], [2.336, 6.854, 8.168], [2.965, 3.714, 7.394], [6.07, 1.26, 8.405], [10.226, 3.205, 12.671], [4.978, 6.784, 11.056], [10.417, 3.417, 6.461], [4.815, 8.59, 6.454], [9.745, 9.883, 12.524], [9.85, 0.458, 8.494], [8.429, 0.273, 12.966], [8.215, 4.392, 15.496], [3.98, 1.165, 10.894], [1.668, 7.291, 10.826], [3.967, 4.629, 5.188], [7.546, 1.38, 7.758], [0.984, 8.976, 9.059], [6.93, 10.354, 12.421], [3.644, 0.997, 6.669], [3.87, 9.921, 6.239], [9.304, 4.615, 6.23], [5.029, 3.409, 11.967], [1.226, 3.705, 5.479], [9.016, 5.854, 9.524], [9.186, 4.234, 12.008], [8.76, 9.914, 6.412], [3.258, 1.998, 5.423], [0.3, 10.314, 9.631], [1.214, 1.977, 15.225], [6.04, 2.198, 9.736], [9.626, 5.706, 12.579], [0.745, 5.401, 17.485], [2.073, 2.758, 8.346], [3.056, 0.162, 17.945], [3.215, 9.095, 20.991], [7.941, 3.854, 17.323], [8.479, 5.406, 18.526], [1.463, 7.981, 21.276], [4.251, 9.789, 15.591], [5.156, 2.276, 19.122], [5.064, 7.685, 18.999], [10.111, 0.29, 16.997], [3.082, 6.544, 16.472], [9.926, 2.907, 17.075], [0.239, 10.469, 13.663], [8.643, 9.232, 17.395], [6.781, 6.702, 18.567], [2.019, 5.6, 12.779], [10.214, 0.068, 22.379], [8.462, 4.165, 22.805], [4.961, 4.165, 22.812], [1.897, 8.175, 13.431], [8.465, 1.359, 22.754], [1.466, 9.419, 22.803], [10.157, 7.933, 17.225], [6.336, 9.932, 17.54], [6.126, 5.126, 17.215], [10.213, 9.095, 20.99], [8.462, 9.417, 22.805], [4.963, 6.608, 22.755], [3.215, 5.315, 22.381], [10.21, 1.318, 20.794], [3.215, 0.064, 22.382], [1.46, 6.609, 22.748], [7.328, 7.627, 16.779], [1.459, 1.361, 22.752], [1.368, 3.684, 16.564], [10.241, 6.61, 18.684], [7.312, 1.98, 16.877], [6.714, 0.066, 22.381], [3.216, 3.845, 20.99], [8.462, 2.73, 21.279], [1.434, 7.796, 19.166], [6.709, 3.846, 20.992], [3.215, 1.318, 20.799], [4.964, 9.416, 22.808], [1.618, 3.786, 13.476], [6.708, 6.569, 20.799], [6.209, 9.475, 13.539], [6.711, 9.097, 20.989], [5.46, 7.092, 15.312], [10.213, 6.567, 20.795], [8.462, 7.981, 21.279], [6.712, 5.314, 22.383], [4.451, 5.283, 15.815], [1.722, 8.998, 16.024], [3.258, 1.92, 18.65], [8.36, 2.617, 19.151], [7.423, 6.2, 15.059], [1.466, 4.167, 22.805], [3.214, 6.568, 20.798], [4.967, 1.359, 22.757], [8.072, 10.001, 15.576], [8.465, 6.606, 22.749], [10.002, 1.508, 18.643], [6.089, 9.076, 15.519], [10.214, 3.843, 20.99], [4.963, 7.978, 21.28], [1.465, 2.729, 21.278], [10.214, 5.315, 22.378], [8.539, 0.06, 18.948], [6.764, 1.055, 18.599], [9.227, 6.981, 15.049], [4.962, 2.728, 21.282], [6.712, 1.32, 20.797], [0.777, 6.922, 15.304], [2.396, 10.338, 14.545], [5.793, 4.803, 14.174], [1.317, 2.42, 19.065], [9.359, 1.386, 15.168], [3.068, 4.123, 14.903], [3.97, 7.336, 12.185], [3.214, 3.41, 17.33], [7.646, 3.89, 12.472], [9.927, 10.079, 10.956], [8.406, 7.869, 19.146], [3.15, 8.444, 17.864]]}, "structure_after_r2SCAN": {"cell_angstrom": [10.5, 10.5, 28.0], "elements": "O Si O Si O O O Si O O Si Si O O Si Si O Si O Si O O O O O O Si O O Si Si O Si O O O O O O O O O Si O Si Si Si Si O O O O O O O O Si Si O O O O Si Si O O Si O O O O Si O O Hf O Hf O O O O O O O Hf Hf O Hf O O O O O O O O O O O Hf O Hf O O O Hf Hf O Hf O Hf O O O O Hf O O O O O Hf Hf Hf O Hf O Hf O O O O O Hf Hf O Hf Hf Hf O Hf O Hf O Th Th O O Th O O O O O O Th", "tags": "100110101110011100010110001110011100100000011001011110001000101100111110121121111111111222122111222222212111222122212121222111112221211222211122111111111111", "positions_angstrom": [[6.157, 1.258, 12.249], [8.084, 5.656, 6.615], [2.458, 1.23, 7.812], [2.473, 1.713, 10.919], [4.085, 6.076, 9.9], [4.621, 7.228, 5.52], [2.38, 3.008, 9.915], [8.967, 0.831, 7.2], [6.045, 5.609, 11.496], [5.744, 7.959, 10.322], [6.095, 4.374, 12.529], [7.81, 8.662, 6.817], [7.625, 8.585, 8.45], [8.446, 6.929, 10.633], [2.394, 7.134, 12.241], [6.543, 9.108, 9.555], [8.011, 5.58, 8.244], [2.859, 3.557, 5.782], [8.404, 7.239, 6.288], [8.668, 6.964, 12.261], [5.014, 1.647, 7.258], [9.567, 8.237, 12.728], [2.262, 2.023, 12.479], [6.356, 9.006, 6.185], [0.539, 3.223, 7.98], [4.599, 8.04, 7.984], [5.287, 2.008, 11.135], [9.207, 4.429, 10.312], [7.359, 6.934, 13.181], [5.016, 5.669, 5.934], [3.93, 6.607, 8.41], [7.224, 9.852, 10.826], [1.237, 7.391, 9.246], [0.564, 4.567, 14.882], [9.648, 1.973, 6.251], [4.716, 5.544, 7.512], [1.435, 0.706, 10.264], [10.43, 6.488, 8.968], [6.643, 5.344, 5.85], [5.637, 10.237, 8.774], [2.336, 6.854, 8.168], [2.965, 3.714, 7.394], [6.07, 1.26, 8.405], [10.198, 3.139, 12.582], [5.022, 6.732, 11.036], [10.417, 3.417, 6.461], [4.815, 8.59, 6.454], [9.735, 9.821, 12.506], [9.85, 0.458, 8.494], [8.413, 0.238, 12.878], [8.203, 4.167, 15.314], [3.973, 1.115, 10.823], [1.728, 7.286, 10.78], [3.967, 4.629, 5.188], [7.546, 1.38, 7.758], [0.984, 8.976, 9.059], [6.908, 10.35, 12.334], [3.644, 0.997, 6.669], [3.87, 9.921, 6.239], [9.304, 4.615, 6.23], [4.953, 3.388, 11.898], [1.226, 3.705, 5.479], [9.016, 5.856, 9.518], [9.141, 4.162, 11.935], [8.76, 9.914, 6.412], [3.258, 1.998, 5.423], [0.281, 10.293, 9.625], [1.241, 2.007, 15.087], [6.037, 2.215, 9.715], [9.539, 5.623, 12.548], [0.784, 5.362, 17.351], [2.073, 2.758, 8.346], [3.038, 0.28, 17.539], [3.292, 9.059, 20.736], [7.967, 3.798, 17.194], [8.556, 5.389, 18.29], [1.54, 7.945, 21.021], [4.251, 9.602, 15.486], [5.243, 2.244, 18.864], [5.128, 7.652, 18.783], [10.128, 0.285, 16.738], [3.03, 6.487, 16.288], [9.961, 2.889, 16.914], [0.213, 10.465, 13.615], [8.696, 9.199, 17.144], [6.84, 6.671, 18.356], [1.903, 5.691, 12.818], [10.291, 0.032, 22.124], [8.539, 4.13, 22.55], [5.038, 4.129, 22.557], [1.94, 8.278, 13.298], [8.542, 1.324, 22.499], [1.542, 9.384, 22.548], [10.189, 7.914, 16.965], [6.315, 9.877, 17.343], [6.212, 5.067, 17.048], [10.29, 9.059, 20.735], [8.539, 9.381, 22.55], [5.04, 6.572, 22.5], [3.292, 5.279, 22.126], [10.287, 1.282, 20.539], [3.292, 0.028, 22.127], [1.537, 6.573, 22.493], [7.362, 7.593, 16.579], [1.536, 1.325, 22.496], [1.388, 3.674, 16.464], [10.304, 6.63, 18.453], [7.403, 1.881, 16.676], [6.79, 0.03, 22.126], [3.293, 3.81, 20.735], [8.539, 2.694, 21.024], [1.501, 7.812, 18.907], [6.786, 3.81, 20.736], [3.292, 1.282, 20.544], [5.041, 9.38, 22.553], [1.601, 3.766, 13.382], [6.785, 6.533, 20.544], [6.142, 9.435, 13.376], [6.788, 9.061, 20.734], [5.433, 6.988, 15.239], [10.29, 6.532, 20.54], [8.539, 7.945, 21.024], [6.789, 5.278, 22.128], [4.403, 5.179, 15.736], [1.735, 8.93, 15.893], [3.34, 1.948, 18.392], [8.425, 2.56, 18.928], [7.402, 6.041, 14.987], [1.543, 4.131, 22.55], [3.292, 6.533, 20.542], [5.044, 1.323, 22.502], [8.053, 9.959, 15.374], [8.542, 6.57, 22.494], [10.071, 1.454, 18.404], [6.098, 8.958, 15.331], [10.291, 3.808, 20.735], [5.04, 7.942, 21.025], [1.542, 2.694, 21.022], [10.291, 5.279, 22.123], [8.601, 0.014, 18.719], [6.816, 0.964, 18.379], [9.219, 6.713, 14.981], [5.039, 2.692, 21.027], [6.789, 1.284, 20.542], [0.794, 6.899, 15.073], [2.364, 10.42, 14.544], [5.789, 4.713, 14.081], [1.391, 2.441, 18.775], [9.267, 1.464, 14.998], [3.094, 4.076, 14.706], [4.016, 7.21, 12.197], [3.349, 3.528, 17.143], [7.608, 3.762, 12.371], [9.922, 9.974, 10.936], [8.466, 7.853, 18.91], [3.248, 8.459, 17.583]]}, "run_times": ["melt and quench of 2 cells with the learned potential PET-MAD, 64 runs (156 atoms): 2,173 to 4,870 s each on 4 vCPUs (AMD EPYC, Intel Xeon).", "r²SCAN relaxation, 128 runs (156 atoms): 116 to 802 s each on 16 vCPUs (AMD EPYC, Intel Xeon).", "HSE06 single point, 4 runs (156 atoms): 356 to 681 s each on 16 vCPUs (AMD EPYC, Intel Xeon)."]}